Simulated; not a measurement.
{"formula": "LaTe", "space_group": "Fm-3m", "property": "relaxed structure and ground state", "method": {"name": "revPBE+D3", "program": "dft", "in_general": "The crystal is relaxed with density functional theory in a plane-wave PAW code, using revPBE+D3, with spin. That is revPBE, a GGA functional, with the D3(BJ) correction for dispersion forces. DFT starts from a learned potential's guess (PET-MAD or PET-OMat) where that lies near the starting structure, and from the starting structure too where the guess goes far. A few collinear magnetic orders are tried wherever a moment survives, and the relaxation keeps the starting symmetry unless such an order lowers it. All this is at 0 K, for perfectly ordered crystals, without zero-point energy, spin–orbit coupling or a Hubbard U."}, "structure": {"cell": {"a": 6.373}, "sites": [["La", "4a", 0, 0, 0], ["Te", "4b", 0.5, 0.5, 0.5]], "relaxed_in": "revPBE+D3", "starting_structure": "a measured one from the Crystallography Open Database", "before_relaxation": {"space_group": "Fm-3m", "cell": {"a": 6.436}, "sites": [["La", "4a", 0, 0, 0], ["Te", "4b", 0.5, 0.5, 0.5]]}}, "values": {"volume_Å3_per_atom": 32.35, "density_g_per_cm3": 6.84, "formation_energy_eV_per_atom": -1.6, "band_gap_eV": 0.0, "magnetic_order": "none"}, "measured": ["Measured at an unlisted temperature: a = 6.436 Å (Ramsey et al., Inorganic Chemistry 4, 1154, 1965; COD 4344351). The relaxed volume is 2.9% smaller."], "notes_on_the_results": {"notes": ["Relaxed LaTe: space group Fm-3m, 2 atoms in the primitive cell, 32.35 Å³ per atom, 6.84 g/cm³", "Neighbours: La has 6 Te at 3.19 Å [LaTe₆ octahedron]. Te has 6 La at 3.19 Å.", "Formation energy: −1.600 eV per atom, from double hcp La (space group P6_3/mmc) and trigonal Te (space group P3_121).", "Magnetism: no moments. No lower state came from starting with parallel or opposed spins. The first, coarse run had moments, which died in the relaxation.", "Band gap (revPBE+D3): none, so it is a metal. The density of states at the Fermi level, averaged over about 0.1 eV, is 0.71 per eV per atom."]}, "run_times": {"this_calculation": ["revPBE+D3 single point, 7 runs: from 3 s (2 atoms, 1,024 k-points, light settings) to 6 s (4 atoms, 512 k-points, spin-polarised, light settings) on 4 vCPUs, summing to 32 s.", "revPBE+D3 relaxation, 3 runs (2 atoms): from 6 s (15×15×15 k-mesh, 2 steps) to 8 s (11×11×11 k-mesh, spin-polarised, 4 steps) on 4 vCPUs (Intel Xeon), summing to 22 s.", "revPBE+D3 single point with band energies (2 atoms, 9×9×9 k-mesh, bands at 132 k-points): 3 s on 4 vCPUs (Intel Xeon).", "s-dftd3, D3 dispersion energies at several volumes (2 atoms): 1 s on 4 vCPUs (AMD EPYC).", "Together these used 3.9 vCPU-minutes."]}}